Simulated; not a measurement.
{"formula": "CsRbNbF6", "space_group": "P-31c", "property": "relaxed structure and formation energy", "method": {"name": "r²SCAN", "program": "dft", "known_error": "On oxides and halides in our tests, it missed measured formation enthalpies by 0.07 eV per atom and volumes by 1% on average. Its competing phases and elements may have used any of our builds. Put on one zero, their energies agreed within 0.13 meV per atom in nine of ten, but about one magnetic run in fifty ended in another state."}, "notes": ["A learned potential took the relaxation's first steps, and DFT finished it. No distortion of lower symmetry was looked for, except any that an order of spins or orbitals brings, so the crystal may be unstable against one.", "The hull is built from a list of measured and predicted phases of these elements, in the same method. Most of those were relaxed by a learned potential and then loosely by DFT, which in a few left the potential's cell as it was.", "In our tests the cohesive energies of 22 transition metals missed by 0.4 eV per atom on average, and a compound carries its elements' errors in proportion.", "The formation energy is relative to bcc Cs, bcc Rb, bcc Nb and F₂ molecules.", "Our list of phases has no other structure of this formula, so none was compared.", "r²SCAN can choose the wrong magnetic order, or give one to a crystal that really has none."], "caution": "Some of these results are doubtful; see the notes after them.", "values": {"formation_energy_eV_per_atom": -3.23, "energy_above_hull_meV_per_atom": 41, "cohesive_energy_eV_per_atom": 4.69, "band_gap_eV": 0.98, "gap_is_direct": false, "least_direct_gap_eV": 0.99, "density_g_per_cm3": 3.72, "volume_Å3_per_atom": 21.12, "magnetic_order": "ferromagnetic", "kind_of_order_is_decided_in_this_method": false, "net_moment_μB_per_formula_unit": 1.0, "dimensions_of_bonding": 3, "is_polar": false, "nearest_neighbours_Å": {"Nb–F": 1.99, "Rb–F": 2.85, "Cs–F": 2.96}, "neighbours": {"Cs": "6 F at 2.96 Å", "Rb": "6 F at 2.85 Å", "Nb": "6 F at 1.99 Å [NbF₆ octahedron, angles 84 to 96°]", "F": "1 Nb at 1.99 Å, 1 Rb at 2.85 Å and 1 Cs at 2.96 Å"}, "lowest_mixture_of_other_formulas": [{"formula": "Cs2NbF6", "space_group": "P-3m1", "share_of_atoms": 0.5, "formation_energy_eV_per_atom": -3.279, "structure_is_from": "the Materials Project"}, {"formula": "Rb2NbF6", "space_group": "P-3m1", "share_of_atoms": 0.5, "formation_energy_eV_per_atom": -3.263, "structure_is_from": "the Materials Project"}], "energy_above_that_mixture_meV_per_atom": 41}, "structure": {"cell": {"a": 6.942, "c": 9.108}, "sites": [["Cs", "2b", 0, 0, 0], ["Rb", "2c", "1/3", "2/3", 0.25], ["Nb", "2d", "2/3", "1/3", 0.25], ["F", "12i", 0.0871, 0.4223, 0.6376]], "relaxed_in": "r²SCAN", "before_relaxation": {"source": "a calculated one from the Alexandria database", "space_group": "P-31c", "cell": {"a": 7.008, "c": 9.412}, "sites": [["Cs", "2b", 0, 0, 0], ["Rb", "2c", "1/3", "2/3", 0.25], ["Nb", "2d", "2/3", "1/3", 0.25], ["F", "12i", 0.0856, 0.4199, 0.6397]]}}, "notes_on_the_results": {"notes": ["The lowest orders that were compared lie within 1 meV per magnetic atom of each other, so in this method the crystal would order only below about 10 K, if at all, unless other pairs of spins couple more strongly.", "The magnetic order is undecided, since the lowest states are too close to rank with confidence.", "The band gap is indirect, from H to Γ. Both edges of the gap belong to the majority spin. The least direct gap within one spin lies at M.", "Without a U, the gap in r²SCAN of a compound with moments on an open d shell can be several times too narrow."]}, "run_times": {"relaxation_and_ground_state": ["The learned potential PET-MAD, first guess at the structure, which DFT may not use (18 atoms): 10 s on 4 vCPUs (Intel Xeon).", "r²SCAN single point, 5 runs (18 atoms): from 15 s (48 k-points, light settings) to 33 s (48 k-points, spin-polarised, light settings) on 4 vCPUs (Intel Xeon), summing to 2.1 min.", "r²SCAN single point, 7 runs (spin-polarised): from 9 s (36 atoms, 24 k-points, light settings) to 21 s (18 atoms, 108 k-points) on 16 vCPUs, summing to 2.0 min.", "r²SCAN relaxation (18 atoms, 48 k-points, spin-polarised, 8 steps): 8 s on 16 vCPUs (AMD EPYC).", "r²SCAN single point with band energies, 2 runs (18 atoms, 108 k-points, spin-polarised): 22 s (bands at 35 k-points) and 31 s (bands at 52 k-points) on 16 vCPUs (Intel Xeon).", "Together these used 57 vCPU-minutes."]}}